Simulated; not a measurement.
{"formula": "ScCo", "space_group": "Pm-3m", "property": "electron–phonon coupling and superconductivity", "method": {"name": "An attempt at harmonic phonons and their coupling to the electrons by linear response in r²SCAN, without spin–orbit coupling, and then at the isotropic Eliashberg equations, with an assumed μ* of 0.13, the conventional value (arXiv:cond-mat/9604124), which we take at the phonons' root mean square energy", "program": "dft", "known_error": "In our tests on 39 superconductors it gave 0.3 to 5.5 times the measured transition temperature, and typically 1.3 times, on 20 its λ was typically 1.5 times the value inferred from experiment, and a few metals that hardly superconduct, or don't, got transitions of up to 12 K."}, "notes": ["The remaining notes are on the crystal's structure and ground state.", "r²SCAN can give a metal moments that are too large, or that the real one lacks, and can choose the wrong order."], "caution": "Some of these results are doubtful; see the notes after them.", "values": {"electron_phonon_coupling_lambda": null, "superconducting_temperature_K": null}, "structure": {"cell": {"a": 3.138}, "sites": [["Sc", "1a", 0, 0, 0], ["Co", "1b", 0.5, 0.5, 0.5]], "relaxed_in": "r²SCAN", "starting_structure": "a measured one from the Crystallography Open Database"}, "ground_state": {"method": "r²SCAN", "program": "dft", "energy_above_hull_meV_per_atom": 0, "magnetic_order": "antiferromagnetic"}, "notes_on_the_results": {"notes": ["No value is given. The ground state has moments, which a run in PBEsol didn't keep, and this calculation is of the crystal without them.", "The run's numbers follow all the same. They may be far off.", "The DFT code relaxed the crystal again in r²SCAN, where its volume is 3.7% smaller. Linear response gave its harmonic phonons and their coupling to the electrons, on a mesh that stands for a supercell 13 Å wide. The electrons' smearing of 0.4 eV, with which the phonons were calculated, can hide a weak charge-density wave. For the sums over the Fermi surface, the phonons and their coupling were interpolated onto a much denser mesh.", "Coupling: λ = 0.04, with 0.35 states per eV per atom at r²SCAN's Fermi level. The phonons that couple have a logarithmic mean of 20.1 meV and a root mean square of 25.6 meV, so λ⟨ω²⟩ = 27 meV². That product goes inversely as the mass of the atoms that move, so it weighs light atoms most, and compares the strength of scattering only between crystals of like masses. The highest phonon is 40.3 meV.", "Phonons under 23.2 meV give half of λ. By wavevector, the 13% of the zone that couples most strongly gives half. The three lowest of the 6 branches give 50%. By the atoms that move, Sc gives 0.02 and Co gives 0.02.", "Transition: the isotropic Eliashberg equations give none down to 0.1 K with an assumed repulsion of μ* = 0.13, or even 0.10.", "The coupling makes the electrons 1 + λ = 1.04 times as heavy, and with that their heat capacity over the temperature is γ = 1.71 mJ/(mol K²) per formula unit. The bands alone give a plasma energy of E = 3.5 eV and a Fermi speed of v = 0.44 × 10⁶ m/s, in the mean over directions. With no isotropic transition, no gap, penetration depth or coherence length is given.", "With an eighth of the points on the mesh for the Fermi surface, λ comes out 2% lower. The full mesh's density of states is within 3% of the converged one. The phonons' own mesh wasn't refined. At q = (0.5, 0, 0) and q = (0.5, 0.5, 0) in the reciprocal axes of the cell that is given, where a distortion would double the primitive cell, the phonons are merely interpolated, so an instability there could be missed.", "The remaining notes are on the crystal's structure and ground state.", "In its magnetic order, a distortion strains the crystal by up to 1.5%, which is averaged out in the structure that is given."]}, "run_times": {"this_property": ["r²SCAN single point (2 atoms, 250 k-points): 4 s on 4 vCPUs (AMD EPYC).", "r²SCAN relaxation, 2 runs (2 atoms): 7 s (2,916 k-points, 5 steps) and 7 s (6,750 k-points, 2 steps) on 4 vCPUs (AMD EPYC).", "r²SCAN DFPT electron–phonon coupling with its ground state, Boltzmann resistivity and Eliashberg equations (2 atoms, 1,458 k-points, 54-point q-mesh, 21,296-point fine k- and q-mesh): 5.2 min on 16 vCPUs (AMD EPYC).", "Together these used 84 vCPU-minutes."]}}